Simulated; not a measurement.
{"formula": "Mn3Cr2Te8", "space_group": "P-3m1", "property": "surface energy and work function", "of": {"face": "(0 0 0 1)", "terminations": ["3 Te, with Te at 0.09 Å beneath it as cut", "Cr, with 3 Te at 1.55 Å beneath it as cut"]}, "method": {"name": "r²SCAN+rVV10 on a slab", "program": "dft", "known_error": "In our r²SCAN tests on four faces of Fe and Ni, work functions were 0.25 to 1.0 eV too low, and Fe's mean surface energy matched measurement; other magnets' are untested."}, "notes": ["The slab was started in the crystal's magnetic order, and no other was tried at the face.", "The surface stress is rough: in our test on one face of a metal, it went from 0.8 to 1.9 N/m with the mesh and the thickness.", "The moments are sizes, for each element's outermost atoms, however deep those lie. Each is within a sphere whose radius is about 0.4 of its atom's shortest bond, so a change in that bond at the face changes the value by that alone.", "The cut breaks 5.5 Cr–Te (2.75 Å) and 1.8 Cr–Cr (3.10 Å) bonds per nm², for the two new faces together.", "The slab's two sides differ, so its energy and stress are their means, and any pair of numbers is in the order of the terminations.", "The slab is bare and stoichiometric. A learned potential (PET-OMat) chose its cut and starting positions, from which r²SCAN+rVV10 relaxed it, with its middle held. A reconstruction may have been missed, and no other thickness was tried.", "The values leave out spin–orbit coupling.", "The remaining notes are on the crystal's structure and ground state.", "r²SCAN+rVV10 can give a metal moments that are too large, or that the real one lacks, and can choose the wrong order."], "values": {"mean_surface_energy_J_per_m2": 0.47, "work_function_eV": [5.11, 4.22], "mean_tensile_surface_stress_averaged_over_directions_N_per_m": 0.5, "outer_atoms_move_out_from_slab_middle_A": [{"Te": -0.06}, {"Cr": -0.11}], "moment_within_spheres_of_topmost_atoms_μB": [{"Mn": 3.76, "Cr": 3.14}, {"Mn": 3.99, "Cr": 3.79}], "their_moment_within_spheres_in_the_crystal_μB": [{"Mn": 3.94, "Cr": 3.21}, {"Mn": 3.94, "Cr": 3.42}]}, "structure": {"cell": {"a": 7.948, "c": 6.199}, "sites": [["Mn", "3e", 0.5, 0, 0], ["Cr", "1a", 0, 0, 0], ["Cr", "1b", 0, 0, 0.5], ["Te", "2d", "1/3", "2/3", 0.2356], ["Te", "6i", 0.1654, 0.8346, 0.7499]], "relaxed_in": "r²SCAN+rVV10", "starting_structure": "a calculated one, made by putting other elements into a structure from the Materials Project or the Crystallography Open Database and relaxing it with the learned potential PET-OMat", "slab": {"atoms": 26, "thickness_A": 12.4, "surface_cell": {"a": 7.95, "b": 7.95, "gamma": 120.0}}}, "ground_state": {"method": "r²SCAN+rVV10", "program": "dft", "energy_above_hull_meV_per_atom": 10, "magnetic_order": "ferromagnetic"}, "notes_on_the_results": {"notes": ["Another cut of this face gives 0.46 J/m²."]}, "run_times": {"this_property": ["The learned potential PET-OMat, first guess at the structure, which DFT may not use (13 atoms): 9 s on 4 vCPUs (Intel Xeon).", "The learned potential PET-OMat, screening and relaxations of candidate slabs, 3 runs (at most 96 atoms): from 64 s (1 face) to 3.1 min (12 faces) on 16 vCPUs (AMD EPYC), summing to 6.2 min.", "r²SCAN+rVV10 relaxation in a fixed cell, 5 runs (spin-polarised, cell with vacuum): from 1.9 min (26 atoms, 25 k-points, 5 steps) to 6.2 min (39 atoms, 25 k-points, 5 steps) on 16 vCPUs (Intel Xeon), summing to 21 min.", "r²SCAN+rVV10 single point, 9 runs (spin-polarised): from 38 s (13 atoms, 539 k-points) to 5.8 min (52 atoms, 28 k-points, cell with vacuum) on 16 vCPUs (Intel Xeon), summing to 28 min.", "Together these used 15 vCPU-hours.", "These runs were for 5 cuts of its faces together."]}}